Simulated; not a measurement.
{"formula": "Ca3Cu2Zn2P4", "space_group": "P-3m1", "property": "Seebeck coefficient against doping and temperature", "of": {"carriers": "electrons"}, "method": {"name": "Boltzmann equation at a constant relaxation time, on HSE06's bands with spin–orbit coupling, as our own script fitted them to its levels and r²SCAN's", "program": "The DFT code and BoltzTraP2 26.3.1", "known_error": "In our tests on 16 doped crystals with gaps under 1 eV in r²SCAN, it missed 66 measured coefficients by 20 μV/K in the median, and nine in ten by under 70. Our checks add no k-points between the lines that a note describes, so a value can occasionally be off by several times what they show, above all where many bands cross near an edge, as in a supercell."}, "notes": ["The undoped values hang on the gap, and the coefficient above all on the assumption that electrons and holes have the same relaxation time. At 300 K they hold only for a perfect crystal, since a real one's defects can outnumber so few carriers.", "Each mass is that of one parabolic band with as many electrons and the same conductivity or Seebeck coefficient. Those are of the electrons alone, and count the undoped crystal's own among them.", "The values without an axis are for grains of all orientations side by side.", "While one sign of carrier conducts, the coefficient depends on how the relaxation time changes with energy, and not on its length. The second set of values has scattering in proportion to the density of states, which in doped crystals missed measurements by more, nearly always falling short, and sometimes had the wrong sign.", "Doping only moves the Fermi level in the static crystal's bands, which is crude at 10²¹ per cm³. Phonon drag and polarons are left out, and whether the crystal can be so doped or so heated isn't calculated."], "caution": "Some of these results are doubtful; see the notes after them.", "structure": {"cell": {"a": 4.014, "c": 14.674}, "sites": [["Ca", "1a", 0, 0, 0], ["Ca", "2c", 0, 0, 0.268], ["Cu", "2d", "1/3", "2/3", 0.1352], ["Zn", "2d", "1/3", "2/3", 0.562], ["P", "2d", "1/3", "2/3", 0.3903], ["P", "2d", "1/3", "2/3", 0.8658]], "relaxed_in": "r²SCAN", "starting_structure": "a measured one from the Crystallography Open Database"}, "values": {"net_doping_per_cm3": [1e+18, 1e+19, 1e+20, 1e+21], "seebeck_coefficient_microvolt_per_K": {"300 K": [-551, -354, -171, -64], "600 K": [-588, -459, -268, -115], "900 K": [74, -408, -329, -157]}, "seebeck_coefficient_with_scattering_by_density_of_states_microvolt_per_K": {"300 K": [-500, -303, -123, -25], "600 K": [-330, -389, -201, -56], "900 K": [384, -36, -248, -92]}, "seebeck_coefficient_by_axis_microvolt_per_K": {"a": {"300 K": [-552, -355, -174, -71], "600 K": [-576, -468, -278, -125], "900 K": [132, -392, -340, -167]}, "c": {"300 K": [-547, -350, -165, -35], "600 K": [-626, -434, -240, -73], "900 K": [-516, -474, -288, -111]}}, "conductivity_over_relaxation_time_1e18_per_ohm_m_s": {"300 K": [0.038, 0.38, 3.7, 35], "600 K": [0.038, 0.36, 3.5, 33], "900 K": [0.24, 0.39, 3.3, 31]}, "conductivity_over_relaxation_time_by_axis_1e18_per_ohm_m_s": {"a": {"300 K": [0.041, 0.41, 4.0, 41], "600 K": [0.043, 0.4, 4.0, 40], "900 K": [0.33, 0.47, 4.0, 39]}, "c": {"300 K": [0.032, 0.32, 3.1, 21], "600 K": [0.028, 0.27, 2.6, 18], "900 K": [0.064, 0.23, 2.1, 16]}}, "undoped_seebeck_coefficient_microvolt_per_K": {"300 K": 492, "600 K": 254, "900 K": 170}, "undoped_seebeck_coefficient_with_scattering_by_density_of_states_microvolt_per_K": {"300 K": 963, "600 K": 541, "900 K": 398}, "undoped_seebeck_coefficient_by_axis_microvolt_per_K": {"a": {"300 K": 643, "600 K": 333, "900 K": 219}, "c": {"300 K": -810, "600 K": -598, "900 K": -495}}, "undoped_conductivity_over_relaxation_time_1e18_per_ohm_m_s": {"300 K": 1.2e-05, "600 K": 0.018, "900 K": 0.26}, "undoped_conductivity_over_relaxation_time_by_axis_1e18_per_ohm_m_s": {"a": {"300 K": 1.6e-05, "600 K": 0.024, "900 K": 0.36}, "c": {"300 K": 3.7e-06, "600 K": 0.0045, "900 K": 0.053}}, "undoped_carriers_of_each_sign_per_cm3": {"300 K": 88000000000000.0, "600 K": 1.4e+17, "900 K": 2.1e+18}, "fermi_level_above_the_conduction_band_bottom_eV": {"300 K": [-0.1, -0.04, 0.04, 0.2], "600 K": [-0.26, -0.14, -0.01, 0.18], "900 K": [-0.37, -0.26, -0.08, 0.15]}, "conductivity_mass_in_electron_masses": {"300 K": [0.74, 0.74, 0.76, 0.82], "600 K": [0.79, 0.79, 0.8, 0.85], "900 K": [0.84, 0.84, 0.84, 0.9]}, "seebeck_mass_in_electron_masses": {"300 K": [1.6, 1.6, 1.6, 2.2], "600 K": [1.8, 1.8, 1.8, 2.1], "900 K": [2.0, 2.0, 2.0, 2.2]}, "highest_power_factor_over_relaxation_time_1e10_W_per_m_K2_s": {"300 K": 14, "600 K": 44, "900 K": 77}, "doping_at_that_power_factor_per_cm3": {"300 K": 9e+20, "600 K": 1e+21, "900 K": 1e+21}, "seebeck_coefficient_at_that_power_factor_microvolt_per_K": {"300 K": -66, "600 K": -115, "900 K": -157}, "with_a_coefficient_of_at_least_100_microvolt_per_K": {"highest_power_factor_over_relaxation_time_1e10_W_per_m_K2_s": {"300 K": 12}, "doping_at_that_power_factor_per_cm3": {"300 K": 3e+20}, "seebeck_coefficient_at_that_power_factor_microvolt_per_K": {"300 K": -101}}, "gap_of_these_bands_eV": 0.64}, "ground_state": {"method": "r²SCAN", "program": "dft", "energy_above_hull_meV_per_atom": 0, "magnetic_order": "none"}, "notes_on_the_results": {"notes": ["The bands are r²SCAN's, corrected by a fit to HSE06's own levels at 37 k-points. Near the edges the fit misses a point that is left out of it by about 4 meV, on average.", "The bands have a gap of 0.64 eV, against a gap of 0.17 eV in r²SCAN with spin–orbit coupling.", "The sums count the calculated bands' states within 1.2 eV of the band edges, with BoltzTraP2's limit on the Fermi function's argument (fd._FD_XMAX) set to 60. For the second set, our script finds the mean squared velocity at each energy in bins of 0.005 meV, on up to eight randomly shifted k-meshes.", "BoltzTraP2 interpolated the bands from 1,430 k-points that symmetry leaves distinct, and misses further points near the edges by about 1 meV. The crystal's lattice planes lie up to 14.7 Å apart, so each k-point near a band edge was put on a line of 16 across the zone, at right angles to those planes. As a check, the sums were repeated with lines of half as many, and with a Fourier series that is smoother from one line to the next, each time with other random shifts. That changes the given tables of Seebeck coefficients and conductivities by 1% or less, with a coefficient's size taken as at least 86 μV/K and at most 500.", "The undoped crystal's own electrons and holes change the coefficient by 10 μV/K or more up to 10¹⁸ per cm³ at 600 K and up to 10¹⁹ at 900 K, and the second set's often at heavier doping and lower temperature too. Those values, of which some even have their sign reversed, hang on the gap, and on giving electrons and holes the same relaxation time.", "The highest power factor is sought among the dopings of 10¹⁷ to 10²¹ per cm³ that give the coefficient the carriers' own sign, and leave the Fermi level within 0.5 eV of the gap. At 600 and 900 K it is still rising at one of those limits. At 300 K its coefficient is under 100 μV/K in size, so the carriers' own conduction of heat would leave a poor thermoelectric.", "The remaining notes are on the crystal's structure and ground state.", "In r²SCAN, a gap as narrow as this crystal's is often half the real one, or less."]}, "run_times": {"this_property": ["r²SCAN+SOC single point with band energies, 16 runs (11 atoms, 98 k-points): from 10 s (bands at 7 k-points) to 1.8 min (bands at 118 k-points) on 16 vCPUs, summing to 15 min.", "Gaussian-process model of a hybrid's correction to the bands, 3 runs: 1 to 2 s each on 4 vCPUs (AMD EPYC), summing to 5 s.", "HSE06+SOC single point with band energies, 2 runs (11 atoms, 36 k-points, light settings): 1.7 min (bands at 12 k-points) and 3.1 min (bands at 18 k-points) on 16 vCPUs (AMD EPYC).", "BoltzTraP2, band interpolation and Boltzmann transport, 3 runs (11 atoms, 7 bands): from 31 s (726 irreducible k-points) to 52 s (1,430 irreducible k-points) on 4 vCPUs (AMD EPYC), summing to 2.2 min.", "Together these used 5.4 vCPU-hours."]}}